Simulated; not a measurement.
{"series": "Knocking F, kicked with any ligands of its own, off Si(100)-(2×1), with one H on each dimer atom, along the normal, after a modification (6 in the cell, or 5.1 per nm²)", "what_changes": "the modifier, and with it the site", "about": "These values are gathered from the members' own records, and the series may have further members that aren't given here. A pair of members is compared in the methods that have both. The methods disagree on it if two put it in opposite orders, each by more than any stated margin, and it's otherwise too close to tell if one is within that margin. Signs are counted likewise. A percentage is null where the mean size is within the margin. Agreement between methods doesn't show that they're right.", "quantities": [{"quantity": "the least kick that takes it off, in eV", "methods_and_checks": ["Molecular dynamics in r²SCAN in VASP, on few k-points, with each threshold found to within 3%. Where surfaces are compared, each has one site, chosen for its few bonds to the host, and beside a foreign atom if any is. It needn't be the easiest site. A group's atoms all get the same velocity, and the threshold for a recoil of just one of them could be quite different. A sample was searched again in other functionals. Three thresholds in r²SCAN were checked against electron-beam damage. A threshold's largest part is the energy to free an atom, which was checked by 24 elements' cohesive energies, without zero-point or spin–orbit terms. In r²SCAN those are a mean of 0.36 eV (6%) off, and the differences between elements 0.51 eV (25%), of which 94% have the right sign. The three thresholds meet the marks that were set beforehand, but those differences miss theirs, of 20%, so a comparison between elemental solids is rough."], "members": [{"member": "H replaced by F: F from atom 73, with 1 bond to Si", "r²SCAN": 6.72}, {"member": "added HF: F from atom 87, with 1 bond to Si", "note": "F₃Si leaves. Its own record lists doubts.", "r²SCAN": 7.79, "PBEsol": 8.97, "RPBE": 6.54}]}, {"quantity": "the frozen removal energy, in eV", "methods_and_checks": ["In VASP, on few k-points. The energy to take the kicked atoms far away with every atom frozen, theirs and the slab's, as single points on the r²SCAN structure. The slab and the free atoms are each neutral, and each the lowest that a few starting spins led to. The other methods start from r²SCAN's electronic states, and only rVV10 has long-range dispersion. Nothing relaxes, so it's more than a desorption energy. It can't be measured."], "members": [{"member": "H replaced by F: F from atom 73, with 1 bond to Si", "r²SCAN": 5.74, "r²SCAN+rVV10": 5.78, "PBEsol": 6.11, "RPBE": 5.52, "HSE06": 5.64}, {"member": "added HF: F from atom 87, with 1 bond to Si", "note": "Its own record lists doubts.", "r²SCAN": 6.75, "r²SCAN+rVV10": 6.79, "PBEsol": 7.05, "RPBE": 6.43, "HSE06": 6.61}], "agreement": {"margin": 0.1, "all methods": {"on_each_member's_sign": {"agree": 2, "disagree": 0}, "on_each_pair's_order": {"agree": 1, "disagree": 0}}, "r²SCAN+rVV10 against r²SCAN": {"on_each_member's_sign": {"agree": 2, "disagree": 0}, "on_each_pair's_order": {"agree": 1, "disagree": 0}, "mean_difference": 0.04, "mean_absolute_difference_as_percent_of_the_mean_size": 0.6, "mean_absolute_difference_in_changes_between_members_as_percent_of_their_mean_size": 0.0}, "PBEsol against r²SCAN": {"on_each_member's_sign": {"agree": 2, "disagree": 0}, "on_each_pair's_order": {"agree": 1, "disagree": 0}, "mean_difference": 0.335, "mean_absolute_difference_as_percent_of_the_mean_size": 5.4, "mean_absolute_difference_in_changes_between_members_as_percent_of_their_mean_size": 6.9}, "RPBE against r²SCAN": {"on_each_member's_sign": {"agree": 2, "disagree": 0}, "on_each_pair's_order": {"agree": 1, "disagree": 0}, "mean_difference": -0.27, "mean_absolute_difference_as_percent_of_the_mean_size": 4.3, "mean_absolute_difference_in_changes_between_members_as_percent_of_their_mean_size": 9.9}, "HSE06 against r²SCAN": {"on_each_member's_sign": {"agree": 2, "disagree": 0}, "on_each_pair's_order": {"agree": 1, "disagree": 0}, "mean_difference": -0.12, "mean_absolute_difference_as_percent_of_the_mean_size": 1.9, "mean_absolute_difference_in_changes_between_members_as_percent_of_their_mean_size": 4.0}}}]}